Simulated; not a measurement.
{"formula": "Mn2VSn", "space_group": "Fm-3m", "property": "relaxed structure and formation energy", "method": {"name": "r²SCAN", "program": "dft", "known_error": "On magnetic metals in our tests, it missed measured formation enthalpies by 0.08 eV per atom and volumes by 2% on average. Its competing phases and elements may have used any of our builds. Put on one zero, their energies agreed within 0.13 meV per atom in nine of ten, but about one magnetic run in fifty ended in another state."}, "notes": ["A learned potential took the relaxation's first steps, and DFT finished it. No distortion of lower symmetry was looked for, except any that an order of spins or orbitals brings, so the crystal may be unstable against one.", "The values with spin–orbit coupling rest on a further run, with no atom moved and the spins started along c. All the others leave it out.", "The hull is built from a list of measured and predicted phases of these elements, in the same method. Most of those were relaxed by a learned potential and then loosely by DFT, which in a few left the potential's cell as it was.", "In our tests the cohesive energies of 22 transition metals missed by 0.4 eV per atom on average, and a compound carries its elements' errors in proportion.", "The states at the Fermi level are averaged over about 0.1 eV.", "Our list of phases has no other structure of this formula, so none was compared.", "r²SCAN puts grey tin, the reference for Sn, about 0.1 eV per atom too far below white tin, the metal (against the real difference in Mehl et al., arXiv:2010.07168). So a metal's formation energy can be about 0.1 eV too high for each Sn atom, as our fit to measured intermetallics also finds, with a wide scatter. That changes its energy above the hull only where elemental Sn is a competing phase.", "r²SCAN can give a metal moments that are too large, or that the real one lacks, and can choose the wrong order.", "r²SCAN's large moments on Mn made several metals' volumes over 5% too large in our tests."], "structure": {"cell": {"a": 6.35}, "sites": [["Mn", "8c", 0.25, 0.25, 0.25], ["V", "4a", 0, 0, 0], ["Sn", "4b", 0.5, 0.5, 0.5]], "relaxed_in": "r²SCAN", "before_relaxation": {"source": "a calculated one from the Materials Project", "space_group": "Fm-3m", "cell": {"a": 6.025}, "sites": [["Mn", "8c", 0.25, 0.25, 0.25], ["V", "4a", 0, 0, 0], ["Sn", "4b", 0.5, 0.5, 0.5]]}}, "values": {"formation_energy_eV_per_atom": -0.179, "energy_above_hull_meV_per_atom": 0, "cohesive_energy_eV_per_atom": 3.78, "band_gap_eV": 0.0, "states_at_fermi_level_per_eV_per_atom": 0.19, "unenhanced_sommerfeld_coefficient_mJ_per_K2_per_mol_of_atoms": 0.44, "density_g_per_cm3": 7.25, "volume_Å3_per_atom": 16.0, "magnetic_order": "ferrimagnetic", "kind_of_order_is_decided_in_this_method": true, "net_moment_μB_per_formula_unit": 4.99, "formation_energy_with_spin_orbit_eV_per_atom": -0.178, "band_gap_with_spin_orbit_eV": 0.0, "states_at_fermi_level_with_spin_orbit_per_eV_per_atom": 0.19, "dimensions_of_bonding": 3, "is_polar": false, "nearest_neighbours_Å": {"Mn–Sn": 2.75, "Mn–V": 2.75}, "neighbours": {"Mn": "4 V at 2.75 Å, 4 Sn at 2.75 Å and 6 Mn at 3.18 Å", "V": "8 Mn at 2.75 Å and 6 Sn at 3.18 Å", "Sn": "8 Mn at 2.75 Å and 6 V at 3.18 Å"}, "lowest_mixture_of_other_formulas": [{"formula": "VMn", "space_group": "Pm-3m", "share_of_atoms": 0.5, "formation_energy_eV_per_atom": -0.224, "structure_is_from": "the Materials Project"}, {"formula": "Mn3Sn2", "space_group": "Pnma", "share_of_atoms": 0.417, "formation_energy_eV_per_atom": -0.062, "structure_is_from": "the Materials Project"}, {"formula": "Sn", "share_of_atoms": 0.083}], "energy_above_that_mixture_meV_per_atom": -42}, "notes_on_the_results": {"notes": ["The formation energy is relative to antiferromagnetic δ-Mn (lower in r²SCAN than its usual form), bcc V and grey Sn.", "Its electrons could fill whole bands, but these overlap the next by at least 0.83 eV."]}, "run_times": {"relaxation_and_ground_state": ["The learned potential PET-OMat, first guess at the structure, which DFT may not use (4 atoms): 9 s on 4 vCPUs (Intel Xeon).", "r²SCAN single point (4 atoms, 6×6×6 k-mesh, spin-polarised): 12 s on 4 vCPUs (Intel Xeon).", "r²SCAN relaxation (4 atoms, 9×9×9 k-mesh, spin-polarised, 6 steps): 19 s on 4 vCPUs (Intel Xeon).", "r²SCAN relaxation, 2 runs (spin-polarised): 11 s (4 atoms, 15×15×15 k-mesh, 4 steps) and 16 s (8 atoms, 338 k-points, 6 steps) on 16 vCPUs (Intel Xeon).", "r²SCAN single point, 8 runs (spin-polarised, light settings): from 6 s (4 atoms, 8×8×8 k-mesh) to 22 s (8 atoms, 256 k-points) on 4 vCPUs (Intel Xeon), summing to 99 s.", "r²SCAN single point (8 atoms, 864 k-points, spin-polarised): 14 s on 16 vCPUs (Intel Xeon).", "r²SCAN single point with band energies, 2 runs (4 atoms, 15×15×15 k-mesh, spin-polarised): 22 s (bands at 132 k-points) and 25 s (bands at 25 k-points) on 4 vCPUs (Intel Xeon).", "r²SCAN single point with density of states (4 atoms, 13×13×13 k-mesh, spin-polarised): 25 s on 4 vCPUs (Intel Xeon).", "r²SCAN+SOC single point with density of states (4 atoms, 13×13×13 k-mesh): 24 s on 16 vCPUs (Intel Xeon).", "Together these used 31 vCPU-minutes."]}}